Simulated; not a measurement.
{"formula": "RuSn2", "space_group": "I4/mcm", "property": "surface energy and work function", "of": {"face": "(1 1 0)", "termination": "half a plane of Sn, with Sn at 1.47 Å beneath it as cut"}, "method": {"name": "r²SCAN on a slab", "program": "dft", "known_error": "In our r²SCAN tests, work functions were 0.2 eV too low on average and up to 0.7 (37 faces of 16 crystals), and five elements' mean surface energies within 21% of measurement; compounds' are untested."}, "notes": ["The surface stress is rough: in our test on one face of a metal, it went from 0.8 to 1.9 N/m with the mesh and the thickness.", "The cut leaves half of one plane on each side, and a face that ends in a whole plane can have very different values.", "The cut breaks 42.2 Sn–Sn (2.94 to 3.56 Å) and 15.4 Ru–Sn (2.79 Å) bonds per nm², for the two new faces together.", "The slab is bare and stoichiometric. A learned potential (PET-OMat) chose its cut and starting positions, from which r²SCAN relaxed it. A reconstruction may have been missed, and no other thickness was tried.", "The values leave out spin–orbit coupling."], "structure": {"cell": {"a": 6.378, "c": 5.774}, "sites": [["Ru", "4a", 0, 0, 0.25], ["Sn", "8h", 0.1632, 0.6632, 0]], "relaxed_in": "r²SCAN", "starting_structure": "a calculated one from the Materials Project", "slab": {"atoms": 36, "thickness_A": 13.5, "surface_cell": {"a": 5.77, "b": 9.02, "gamma": 90.0}}}, "values": {"surface_energy_J_per_m2": 0.95, "work_function_eV": 4.4, "tensile_surface_stress_averaged_over_directions_N_per_m": 1.3, "outer_atoms_move_out_from_slab_middle_A": {"Sn": -0.14}}, "ground_state": {"method": "r²SCAN", "program": "dft", "energy_above_hull_meV_per_atom": 68, "magnetic_order": "none"}, "notes_on_the_results": {"notes": ["Another cut of this face gives 0.99 J/m², as the mean of its two sides."]}, "run_times": {"this_property": ["The learned potential PET-OMat, first guess at the structure, which DFT may not use (6 atoms): 7 s on 4 vCPUs (Intel Xeon).", "The learned potential PET-OMat, screening and relaxations of candidate slabs, 3 runs (at most 112 atoms): from 29 s (1 face) to 2.7 min (13 faces) on 16 vCPUs (AMD EPYC), summing to 4.0 min.", "r²SCAN relaxation in a fixed cell, 4 runs (cell with vacuum): from 98 s (30 atoms, 42 k-points, 3 steps) to 12 min (36 atoms, 28 k-points, 12 steps) on 16 vCPUs, summing to 19 min.", "r²SCAN single point, 5 runs: from 32 s (18 atoms, 121 k-points, cell with vacuum) to 76 s (36 atoms, 60 k-points, cell with vacuum) on 16 vCPUs, summing to 4.3 min.", "r²SCAN single point, 3 runs (6 atoms): from 40 s (1,815 k-points) to 71 s (1,890 k-points) on 4 vCPUs (AMD EPYC), summing to 2.5 min.", "Together these used 7.4 vCPU-hours.", "These runs were for 4 cuts of its faces together."]}}